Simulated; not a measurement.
{"formula": "SbAs2P", "space_group": "Pm", "property": "band gap", "method": {"name": "HSE06, without phonons or spin–orbit coupling, but for the values that name the coupling", "program": "dft", "known_error": "In our tests HSE06 closed several narrow gaps, of up to 0.3 eV, and an optical one of 0.75 eV. A zero can also be false where the real crystal has a lower symmetry."}, "values": {"band_gap_eV": 0.0, "band_gap_with_spin_orbit_eV": 0.0}, "structure": {"cell": {"a": 4.388, "b": 3.755, "c": 6.007, "beta": 105.59}, "sites": [["Sb", "1a", 0, 0, 0], ["As", "1a", 0.0346, 0, 0.5583], ["As", "1b", 0.4121, 0.5, 0.5507], ["P", "1b", 0.403, 0.5, 0.1535]], "relaxed_in": "r²SCAN+rVV10", "starting_structure": "a calculated one from the Alexandria database"}, "ground_state": {"method": "r²SCAN+rVV10", "program": "dft", "energy_above_hull_meV_per_atom": 88, "band_gap_eV": 0.0, "band_gap_with_spin_orbit_eV": 0.0, "magnetic_order": "none"}, "notes_on_the_results": {"notes": ["The valence and conduction bands overlap, by at least 0.23 eV.", "When HSE06 is made self-consistent with spin–orbit coupling, any gap is still under 0.05 eV."]}, "run_times": {"this_property": ["HSE06 single point with band energies (4 atoms, 180 k-points, bands at 14 k-points): 16 s on 16 vCPUs (AMD EPYC).", "HSE06+SOC single point with band energies (4 atoms, 180 k-points, bands at 3 k-points): 85 s on 16 vCPUs (AMD EPYC).", "Together these used 27 vCPU-minutes."]}}